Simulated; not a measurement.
{"formula": "Ba4YSbO8", "space_group": "Cmmm", "property": "relaxed structure and formation energy", "method": {"name": "r²SCAN", "program": "dft", "known_error": "On oxides and halides in our tests, it missed measured formation enthalpies by 0.07 eV per atom and volumes by 1% on average. Its competing phases and elements may have used one too. Put on one zero, their energies agreed within 0.13 meV per atom in nine of ten, but about one magnetic run in fifty ended in another state."}, "notes": ["The values with spin–orbit coupling rest on a further run, with no atom moved. All the others leave it out.", "The hull is built from a list of measured and predicted phases of these elements, in the same method. Most of those were relaxed by a learned potential and then loosely by DFT, which in a few left the potential's cell as it was.", "In our tests the cohesive energies of 22 transition metals missed by 0.4 eV per atom on average, and a compound carries its elements' errors in proportion.", "A label such as Ba1 counts that element's sites, in the structure's order.", "The formation energy is relative to bcc Ba, hcp Y (ferromagnetic in r²SCAN, unlike the real metal; the moments lower that metal by about 40 meV per Y atom), rhombohedral Sb and O₂ molecules.", "Our list of phases has no other structure of this formula, so none was compared.", "The gap in r²SCAN is typically 20 to 30% too narrow, by our tests."], "caution": "Some of these results are doubtful; see the notes after them.", "structure": {"cell": {"a": 5.933, "b": 13.514, "c": 5.962}, "sites": [["Ba", "4i", 0, 0.3528, 0], ["Ba", "4j", 0, 0.1482, 0.5], ["Y", "2a", 0, 0, 0], ["Sb", "2c", 0.5, 0, 0.5], ["O", "4i", 0, 0.1661, 0], ["O", "4j", 0, 0.3495, 0.5], ["O", "8o", 0.2616, 0, 0.2672]], "relaxed_in": "r²SCAN", "before_relaxation": {"source": "a guess, made by putting other elements into another crystal's structure, and relaxing or resizing it with learned potentials", "space_group": "Cmmm", "cell": {"a": 5.94, "b": 13.481, "c": 5.968}, "sites": [["Ba", "4i", 0, 0.3526, 0], ["Ba", "4j", 0, 0.148, 0.5], ["Y", "2a", 0, 0, 0], ["Sb", "2c", 0.5, 0, 0.5], ["O", "4i", 0, 0.1664, 0], ["O", "4j", 0, 0.3487, 0.5], ["O", "8o", 0.2611, 0, 0.2669]]}}, "values": {"formation_energy_eV_per_atom": -2.909, "energy_above_hull_meV_per_atom": 0, "cohesive_energy_eV_per_atom": 5.59, "band_gap_eV": 3.63, "gap_is_direct": false, "least_direct_gap_eV": 3.83, "density_g_per_cm3": 6.17, "volume_Å3_per_atom": 17.07, "magnetic_order": "none", "formation_energy_with_spin_orbit_eV_per_atom": -2.906, "band_gap_with_spin_orbit_eV": 3.63, "least_direct_gap_with_spin_orbit_eV": 3.82, "dimensions_of_bonding": 3, "is_polar": false, "nearest_neighbours_Å": {"Sb–O": 1.98, "Y–O": 2.22, "Ba–O": 2.52}, "neighbours": {"Ba1": "9 O (1 at 2.52, 4 at 2.91 and 4 at 2.98 Å)", "Ba2": "9 O at 2.72 to 2.99 Å", "Y": "6 O (4 at 2.22 and 2 at 2.24 Å) [YO₆ octahedron]", "Sb": "6 O (4 at 1.98 and 2 at 2.03 Å) [SbO₆ octahedron]", "O1": "1 Y at 2.24 Å and 5 Ba (1 at 2.52, 2 at 2.98 and 2 at 2.99 Å)", "O2": "1 Sb at 2.03 Å and 5 Ba (1 at 2.72, 2 at 2.97 and 2 at 2.98 Å)", "O3": "1 Sb at 1.98 Å, 1 Y at 2.22 Å and 4 Ba (2 at 2.89 and 2 at 2.91 Å)"}, "shortest_distances_of_other_pairs_Å": {"Ba–Y": 3.57, "Ba–Sb": 3.58, "Ba–Ba": 3.98}, "lowest_mixture_of_other_formulas": [{"formula": "Ba2YSbO6", "space_group": "Fm-3m", "share_of_atoms": 0.714, "formation_energy_eV_per_atom": -2.953, "structure_is_from": "the Materials Project"}, {"formula": "BaO", "space_group": "Fm-3m", "share_of_atoms": 0.286, "formation_energy_eV_per_atom": -2.759, "structure_is_from": "the Materials Project"}], "energy_above_that_mixture_meV_per_atom": -11}, "notes_on_the_results": {"notes": ["A learned potential took the relaxation's first steps, and DFT finished it. Its relaxation looked for no distortion of lower symmetry, except any that an order of spins or orbitals brings. A separate calculation of its harmonic phonons, in the same method, gave an imaginary mode. That may mean that the crystal would distort at 0 K. These values are for the structure as given.", "Through its 9 O, Ba1 shares faces with 5 Ba, 2 Y and 2 Sb, edges with 4 Ba, and corners with 8 Ba and 1 Y. Through its 9 O, Ba2 shares faces with 5 Ba, 2 Y and 2 Sb, edges with 4 Ba, and corners with 8 Ba and 1 Sb. Through its 6 O, Y shares faces with 8 Ba, and corners with 2 Ba and 4 Sb. Through its 6 O, Sb shares faces with 8 Ba, and corners with 2 Ba and 4 Y.", "The relaxed crystal is itself among the listed phases, one built by analogy with a form of Ba₄InSbO₈.", "No moments survive from a start with parallel spins.", "The band gap is indirect, from the zone-boundary point k = (0, 0, 0.5) to the zone-boundary point k = (0, 1, 0). The least direct gap lies at the zone-boundary point k = (0, 1, 0). Here k is in the reciprocal axes of the conventional cell."]}, "run_times": {"relaxation_and_ground_state": ["The learned potential PET-MAD, first guess at the structure, which DFT may not use (14 atoms): 18 s on 4 vCPUs (Intel Xeon).", "r²SCAN single point, 3 runs (14 atoms): from 8 s (36 k-points) to 18 s (160 k-points) on 4 vCPUs (AMD EPYC), summing to 37 s.", "r²SCAN relaxation (14 atoms, 36 k-points, 5 steps): 15 s on 4 vCPUs (AMD EPYC).", "r²SCAN single point with band energies, 2 runs (14 atoms, 36 k-points): 10 s (bands at 15 k-points) and 17 s (bands at 63 k-points) on 4 vCPUs (AMD EPYC).", "r²SCAN+SOC single point with band energies (14 atoms, 36 k-points, bands at 12 k-points): 13 s on 16 vCPUs (AMD EPYC).", "Together these used 9.9 vCPU-minutes."]}}